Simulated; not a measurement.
{"formula": "Ce4AmO9", "space_group": "Imm2", "property": "orbital make-up of the electronic states", "method": {"name": "r²SCAN+U (U = 1 eV on Ce), with Löwdin's projections of the states", "program": "dft", "known_error": "We haven't tested it with a U on an f shell, and without a U another choice of orbitals often changes a share by 10 to 60% of itself, and typically moves a centre by 0.1 eV, or by 0.3 for an early metal's d and 0.7 for a metal's p."}, "notes": ["The DFT code projects the states on free atoms' orbitals, made orthogonal by Löwdin's method, and our own script averages over energy, so counts and shares are approximate.", "A shell's centre is the mean energy of the middle 80% of its filled states, over all its element's atoms, and its marks are the means around their 10% and 90% points. Its count includes its share of the bonds, so a formally empty shell has one too.", "What a shell has below the lowest energy that is counted, as in the 2s bands of N, O and F, is left out, so its count can be short.", "Energies are from the Fermi level, and states are counted down to −12 eV. A shell may have gaps between its marks, so its centre is a mean and needn't be a level. Weight in a distant band can pull a mark far out, and the centre too.", "The U lowers the filled states of the shell that it acts on and raises the empty ones, so these figures depend on its size.", "In reality the 5f states of Am are much changed by spin–orbit coupling and by correlation, which are left out, so their figures are only a rough guide.", "Densities of states are of both spins, and are converged to about 5%, except beside narrow peaks and in dips. Those at the Fermi level are averaged over about 0.1 eV, so beside a steep edge they take in its tail.", "The rest of the states lies in shells that aren't named, such as most elements' outer s, or in no orbital, as between the atoms. Most metals' empty p shells aren't projected on, so their neighbours' counts and shares take in part of that weight.", "The d shells of Ce and Am are wide enough to take in part of the neighbours' states, so their weight in the filled states and at the Fermi level can be too high.", "These states are calculated without spin–orbit coupling, which would split Ce 4f.", "The remaining notes are on the crystal's structure and ground state.", "One compound that might be among its lowest competing phases, Ce₅Am₁₁O₂₄ (structure by analogy, space group P1, with 40 atoms in its primitive cell), went uncalculated, so the energy above the hull may be too low.", "Nearly all the compounds of Am from which the hull is built are copies of like elements' compounds, so a missing competing phase is likelier than usual.", "A partly filled 5f shell has several states in r²SCAN, and a calculation can end in one that is up to 0.1 eV per atom above the lowest, with another gap and another ranking of the magnetic orders. In our tests against measurement, r²SCAN bound trivalent americium too weakly, by about 0.8 eV for each Am atom, and tetravalent by 0.4. So it can make americium divalent where it really isn't.", "The ground state's moments on americium are the spins alone, without the orbital moments that spin–orbit coupling brings. In trivalent americium, the usual kind, the orbital moment cancels the spin, so americium may really have no moment.", "r²SCAN+U can choose the wrong magnetic order, or give one to a crystal that really has none."], "caution": "The crystal's structure or ground state is in some doubt; see the notes after the results.", "values": {"filled_shells": {"Ce 5d": {"electrons_per_atom": 1.3, "centre_eV": -4.65, "lower_mark_eV": -5.5, "upper_mark_eV": -3.3}, "Ce 4f": {"electrons_per_atom": 0.9, "centre_eV": -2.36, "lower_mark_eV": -4.2, "upper_mark_eV": 0.0}, "Am 6d": {"electrons_per_atom": 1.2, "centre_eV": -4.37, "lower_mark_eV": -5.4, "upper_mark_eV": -2.7}, "Am 5f": {"electrons_per_atom": 6.2, "centre_eV": -1.04, "lower_mark_eV": -3.1, "upper_mark_eV": -0.5}, "O 2p": {"electrons_per_atom": 4.7, "centre_eV": -3.83, "lower_mark_eV": -5.2, "upper_mark_eV": -2.6}}, "states_at_the_fermi_level_per_eV_per_atom": 0.59, "mean_states_per_eV_per_atom_in_ranges_from_the_fermi_level": {"−1.5 to 0 eV": 0.33, "−0.3 to 0 eV": 0.24, "0 to 0.3 eV": 0.72, "0 to 1.5 eV": 2.4}, "shares_at_the_fermi_level_percent": {"Ce 4f": 91, "Am 5f": 5, "O 2p": 2, "Ce 5d": 1, "the rest": 1}, "states_at_the_fermi_level_per_eV_per_atom_of_its_element": {"Ce 5d": 0.023, "Ce 4f": 1.87, "Am 6d": 0.031, "Am 5f": 0.41, "O 2p": 0.017}}, "structure": {"cell": {"a": 3.814, "b": 19.574, "c": 5.524}, "sites": [["Ce", "4d", 0, 0.199, 0], ["Ce", "4d", 0, 0.3931, 0.0066], ["Am", "2a", 0, 0, 0.9528], ["O", "2b", 0, 0.5, 0.2135], ["O", "4d", 0, 0.0861, 0.2453], ["O", "4d", 0, 0.104, 0.7436], ["O", "4d", 0, 0.2984, 0.2498], ["O", "4d", 0, 0.3025, 0.7532]], "relaxed_in": "r²SCAN+U (U = 1 eV on Ce)", "starting_structure": "a guess, made by putting other elements into another crystal's structure, with its cell estimated from like compounds, by learned potentials and a fit to DFT's volumes"}, "ground_state": {"method": "r²SCAN+U", "program": "dft", "energy_above_hull_meV_per_atom": 25, "magnetic_order": "ferromagnetic"}, "notes_on_the_results": {"notes": ["Within 1.5 eV of the Fermi level the density of states, per eV and atom and averaged over about 0.1 eV, is highest (4.27) at +1.40 eV. Within 1.5 eV of the Fermi level it is lowest (0.047) at −0.25 eV.", "The remaining notes are on the crystal's structure and ground state.", "Another structure of this formula, one built by analogy in space group I-4, lies 12 meV per atom below the crystal.", "In its magnetic order, a distortion strains the crystal by up to 0.2% and shifts atoms by up to 0.02 Å, which is averaged out in the structure that is given.", "The electrons with a U may settle in several states, and this is the lowest that a search found in this cell.", "r²SCAN puts the filled 5f levels of americium too high and the empty ones too low, which can close a gap, and then makes its magnetic order unreliable. Such salts are usually insulators, so the real crystal may well have a gap."]}, "run_times": {"this_property": ["r²SCAN+U single point with density of states (14 atoms, 700 k-points, 4,212-point k-mesh for the density of states, spin-polarised): 22 min on 16 vCPUs (Intel Xeon)."]}}